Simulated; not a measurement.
{"formula": "Cs4(O2)6Br", "space_group": "Im-3", "property": "refractive index and optical absorption", "method": {"name": "r²SCAN by independent particles, moved to HSE06's gap, without excitons, local fields, phonons or spin–orbit coupling", "program": "dft", "known_error": "We have no test on magnets, and in our tests on 54 other crystals with direct gaps over 1.2 eV, it missed the refractive index measured below the gap by 3% on average."}, "notes": ["The onsets share the error of HSE06's gap. We have no test on such magnets, and in our tests on 44 magnetic insulators of 3d metals HSE06 missed the measured gap by 0.7 eV on average.", "The remaining notes are on the crystal's structure and ground state.", "r²SCAN can choose the wrong magnetic order, or give one to a crystal that really has none."], "caution": "Some of these results are doubtful; see the notes after them.", "structure": {"cell": {"a": 9.184}, "sites": [["Cs", "8c", 0.25, 0.25, 0.25], ["Br", "2a", 0, 0, 0], ["O", "24g", 0, 0.1111, 0.4313]], "relaxed_in": "r²SCAN", "starting_structure": "a calculated one from the Alexandria database"}, "values": {"refractive_index_at_long_wavelengths": 1.94, "electronic_permittivity": 3.75, "refractive_index_at_589_nm": 1.46, "abbe_number": null, "onset_of_direct_absorption_at_1_per_μm_eV": 1.31, "onset_above_band_gap_eV": 0.0, "onset_of_direct_absorption_at_10_per_μm_eV": 1.49, "direct_absorption_at_589_nm_per_μm": 0, "efficiency_of_an_ideal_solar_cell_0.5_μm_thick_by_direct_absorption_percent": 21.8}, "ground_state": {"method": "r²SCAN", "program": "dft", "energy_above_hull_meV_per_atom": 45, "magnetic_order": "ferromagnetic", "kind_of_order_is_decided_in_this_method": false}, "notes_on_the_results": {"notes": ["Every transition is moved up by 0.70 eV, which makes the least direct gap 1.31 eV, as in HSE06. That is also its band gap.", "The transition across r²SCAN's least direct gap, at H, is weak: its Kane energy 2|p|²/m is 0.16 eV, as a mean over polarisations. Several states lie at each end, and the Kane energy is summed over those at one end. The first transition at that point whose mean Kane energy is 1 eV or more lies 2.76 eV higher.", "Up to 8 eV, the mean ε₂, smoothed by 0.1 eV, has 6 peaks, of which the lowest in energy and the most prominent are 5.4 at 1.6 eV, 10 at 3.9 eV, 4.3 at 6.5 eV and 3.5 at 6.9 eV.", "The index rises by 0.7501 from 656 to 486 nm, for an Abbe number of 0.6, which doesn't count, since the crystal absorbs at or near those wavelengths.", "Sunlight (AM1.5G) offers 35.6 mA/cm² above the band gap of 1.31 eV, of which a film 500 nm thick on a mirror, with no reflection at its front, absorbs 23.6. With only the radiative loss of a perfect absorber with that gap, a film's efficiency would be 21.8%. That is as uncertain as the absorption near the edge.", "The shift exceeds the gap that it corrects, so the strength of the absorption near the edge is uncertain. Where that absorption is strong, the index is uncertain too, even at long wavelengths. In a magnet one shift for all transitions is crude, and those within an ion's own shell, which colour many such crystals, are missing.", "The remaining notes are on the crystal's structure and ground state.", "The magnetic order is undecided, since the lowest states are too close to rank with confidence.", "Where a spin is spread over several atoms, as here, the gap in r²SCAN was typically about half of HSE06's in our tests."]}, "run_times": {"this_property": ["HSE06 single point with band energies (17 atoms, 3×3×3 k-mesh, bands at 3 k-points, spin-polarised): 33 s on 16 vCPUs (Intel Xeon).", "r²SCAN single point with independent-particle optics (17 atoms, 108 k-points, 132 bands, k·p interpolation between the k-points, spin-polarised): 1.7 min on 4 vCPUs (Intel Xeon).", "r²SCAN single point with independent-particle optics (17 atoms, 108 k-points, 1 k-point for the optics, 25 empty bands, spin-polarised): 69 s on 4 vCPUs (Intel Xeon).", "Together these used 20 vCPU-minutes."]}}